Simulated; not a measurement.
{"formula": "TlIBr2", "space_group": "R-3m", "property": "band gap", "method": {"name": "HSE06, without phonons or spin–orbit coupling, but for the values that name the coupling", "program": "dft", "known_error": "In our tests on ten halides of Tl or Pb, HSE06 without spin–orbit coupling missed the measured gap by 0.3 eV on average, either way."}, "notes": ["HSE06's band edges were sought on its k-mesh, at points where the ground state's bands lie at or near their edges, and where its own levels pointed to a narrower gap. So a place that symmetry doesn't fix is usually taken from those bands, and is only rough.", "The change that spin–orbit coupling makes to the gap is from HSE06 made self-consistent with it.", "Coordinates of k are in the reciprocal axes of the conventional cell."], "structure": {"cell": {"a": 4.795, "c": 26.744}, "sites": [["Tl", "3a", 0, 0, 0], ["I", "3b", 0, 0, 0.5], ["Br", "6c", 0, 0, 0.3984]], "relaxed_in": "r²SCAN+rVV10", "starting_structure": "a calculated one from the Alexandria database"}, "values": {"band_gap_eV": 2.27, "gap_type": "indirect", "valence_top_at": "near k = (0.2, 0.2, 0)", "conduction_bottom_at": "zone-boundary point k = (0, 0.5, 1)", "least_direct_gap_eV": 2.64, "least_direct_gap_at": "near k = (0.2, 0.4, 1)", "band_gap_with_spin_orbit_eV": 2.09, "least_direct_gap_with_spin_orbit_eV": 2.58}, "ground_state": {"method": "r²SCAN+rVV10", "program": "dft", "energy_above_hull_meV_per_atom": 111, "band_gap_eV": 1.66, "band_gap_with_spin_orbit_eV": 1.37, "magnetic_order": "none"}, "run_times": {"this_property": ["HSE06 single point with band energies (4 atoms, 50 k-points, bands at 3 k-points): 6 s on 16 vCPUs (AMD EPYC).", "HSE06 single point with band energies (4 atoms, 25 k-points, bands at 2 k-points): 8 s on 16 vCPUs (Intel Xeon).", "HSE06+SOC single point with band energies (4 atoms, 25 k-points, bands at 2 k-points): 21 s on 16 vCPUs (AMD EPYC).", "Together these used 9.3 vCPU-minutes."]}}